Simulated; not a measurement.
{"formula": "Pr2Pd2Pb", "space_group": "P4/mbm", "property": "electric field gradients and quadrupole couplings", "method": {"name": "r²SCAN", "program": "our DFT code", "known_error": "In our tests on 74 crystals, 83 quadrupole couplings of various elements lay typically 10% from the measured ones, and within 25% four times in five, though small ones can be far off."}, "notes": ["The gradients are for atoms at rest. Vzz is the tensor's principal value of largest size. A coupling is the size of eQVzz/h, for the isotope's tabulated quadrupole moment Q (Stone, IAEA, INDC(NDS)-0833, 2021).", "Spin–orbit coupling is left out, which can move the gradients at and beside Pb. In our tests it moved some heavy elements' by next to nothing, and Bi's in Bi₂Se₃ by over half.", "The gradient at Pd is what is left of large parts that cancel. In our repeats of gradients over 0.3 × 10²¹ V/m² that passed our other checks, our DFT code's and VASP's sizes differed by over a quarter at 3 of 36 sites of Pd and 12 of 55 of Pt.", "We haven't compared a gradient at Pb with measurement, so the known error doesn't cover it.", "In our tests on five metals of lanthanides with 4f in the core, each relaxed in both codes, our DFT code's and VASP's gradients at atoms other than the lanthanide and Pt differed by up to a quarter, and small ones and their asymmetries by more.", "Any hyperfine field from the 4f moments of Pr is left out.", "The remaining notes are on the crystal's structure and ground state.", "Pr is calculated as trivalent, with its 4f electrons held in the core, so their moment and levels are left out. Its PAW file is pslibrary's, regenerated with an added f projector that was set by agreement with VASP.", "The ground state's values with spin–orbit coupling are our DFT code's without it, plus the changes that VASP finds in r²SCAN, since our DFT code can't add it with our PAW files that hold 4f electrons in the core."], "caution": "Some of these results are doubtful; see the notes after them.", "structure": {"cell": {"a": 7.996, "c": 3.858}, "sites": [["Pr", "4g", 0.1769, 0.6769, 0], ["Pd", "4h", 0.3773, 0.8773, 0.5], ["Pb", "2b", 0, 0, 0.5]], "relaxed_in": "r²SCAN", "starting_structure": "a measured one from the Crystallography Open Database"}, "values": {"sites": {"Pr": {"Vzz_1e21_V_per_m2": null}, "Pd": {"Vzz_1e21_V_per_m2": 12.0, "asymmetry": 0.02, "Vzz_axis": "along c", "isotope": "105Pd", "quadrupole_coupling_size_MHz": 192, "highest_NQR_line_MHz": 57.6}, "Pb": {"Vzz_1e21_V_per_m2": 17.4, "asymmetry": 0.0}}}, "ground_state": {"method": "r²SCAN", "program": "our DFT code", "energy_above_hull_meV_per_atom": 0, "magnetic_order_without_4f_moments": "none"}, "notes_on_the_results": {"notes": ["In 10²¹ V/m², Vzz comes out as +5.25 (asymmetry 0.64) at Pr. That isn't given as a value, since the 4f electrons are frozen as a round shell, which leaves out their own gradient.", "By Löwdin's projections, Pd's d orbitals hold 9.35 electrons, and dxy + dx²−y² − (dxz + dyz)/2 − dz² is +0.03, with z along the axis of Vzz. These counts move charge from anions to cations, so they compare only between sites with like neighbours, and to about 0.03 electron. A positive imbalance makes Vzz more positive, but uneven p orbitals, which aren't counted, often outweigh it.", "At Pb, a coarser mesh of k-points may change the gradient by up to a quarter, or by 0.04 × 10²¹ V/m² where it is small."]}, "run_times": {"this_property": ["Our DFT code, r²SCAN single point with electric field gradients (10 atoms, 1,584 k-points): 25 s on 16 vCPUs (AMD EPYC).", "Our DFT code, r²SCAN single point with electric field gradients (10 atoms, 704 k-points): 32 s on 4 vCPUs (AMD EPYC).", "Our DFT code, r²SCAN single point (10 atoms, 350 k-points): 28 s on 4 vCPUs (AMD EPYC).", "Together these used 11 vCPU-minutes."]}}